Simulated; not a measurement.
{"formula": "LiSr2RuN4", "space_group": "P2_1/m", "property": "electric field gradients and quadrupole couplings", "method": {"name": "r²SCAN", "program": "dft", "known_error": "In our tests on 74 crystals, none a known magnet or with a U, 83 quadrupole couplings lay typically 10% from the measured ones, but small ones can be far off, and in four salts with nearly degenerate d orbitals Fe's Mössbauer splittings were mostly 1.6 to 3 times too large."}, "notes": ["The gradients are for atoms at rest. Vzz is the tensor's principal value of largest size. A coupling is the size of eQVzz/h, for the isotope's tabulated quadrupole moment Q (Stone, IAEA, INDC(NDS)-0833, 2021). A site's number counts its element's sites in the structure's order.", "The gradients are those of the magnetic state, whose order, uneven filling of the orbitals or slight distortion can give a site a gradient or an asymmetry that the structure's symmetry forbids. Where it makes a site's atoms differ, the largest is given. An NQR line leaves out the hyperfine field of that order, which would split it.", "The remaining notes are on the crystal's structure and ground state.", "r²SCAN can choose the wrong magnetic order, or give one to a crystal that really has none."], "caution": "The crystal's structure or ground state is in some doubt; see the notes after the results.", "values": {"sites": {"Li": {"Vzz_1e21_V_per_m2": 0.059, "asymmetry": 0.21, "isotope": "7Li", "quadrupole_coupling_size_MHz": 0.057, "highest_NQR_line_MHz": 0.029}, "Sr1": {"Vzz_1e21_V_per_m2": -3.8, "asymmetry": 0.54, "isotope": "87Sr", "quadrupole_coupling_size_MHz": 28.0, "highest_NQR_line_MHz": 4.56}, "Sr2": {"Vzz_1e21_V_per_m2": -4.42, "asymmetry": 0.65, "isotope": "87Sr", "quadrupole_coupling_size_MHz": 32.6, "highest_NQR_line_MHz": 5.24}, "Ru": {"Vzz_1e21_V_per_m2": -7.26, "asymmetry": 0.02, "isotope": "101Ru", "quadrupole_coupling_size_MHz": 80.7, "highest_NQR_line_MHz": 24.2}, "N1": {"Vzz_1e21_V_per_m2": -1.94, "asymmetry": 0.1, "Vzz_axis": "at 88° to its shortest bond (to Ru)", "isotope": "14N", "quadrupole_coupling_size_MHz": 0.957, "highest_NQR_line_MHz": 0.742}, "N2": {"Vzz_1e21_V_per_m2": -2.42, "asymmetry": 0.25, "Vzz_axis": "at 87° to its shortest bond (to Ru)", "isotope": "14N", "quadrupole_coupling_size_MHz": 1.2, "highest_NQR_line_MHz": 0.974}, "N3": {"Vzz_1e21_V_per_m2": 2.13, "asymmetry": 0.7, "Vzz_axis": "along its bonds to Li and Ru", "isotope": "14N", "quadrupole_coupling_size_MHz": 1.05, "highest_NQR_line_MHz": 0.973}}}, "structure": {"cell": {"a": 6.137, "b": 5.777, "c": 6.878, "beta": 106.54}, "sites": [["Li", "2e", 0.1925, 0.25, 0.3107], ["Sr", "2e", 0.725, 0.25, 0.4316], ["Sr", "2e", 0.7637, 0.25, 0.9415], ["Ru", "2e", 0.2226, 0.25, 0.8009], ["N", "2e", 0.3813, 0.25, 0.0646], ["N", "2e", 0.3954, 0.25, 0.6247], ["N", "4f", 0.0297, 0.0055, 0.7491]], "relaxed_in": "r²SCAN", "starting_structure": "a guess, made by putting other elements into another crystal's structure, and relaxing or resizing it with learned potentials"}, "ground_state": {"method": "r²SCAN", "program": "dft", "energy_above_hull_meV_per_atom": 0, "magnetic_order": "antiferromagnetic"}, "notes_on_the_results": {"notes": ["By Löwdin's projections, N1's p orbital along the axis of Vzz holds 1.44 electrons, and the two across it 1.30 each on average; N2's p orbital along the axis of Vzz holds 1.47 electrons, and the two across it 1.32 each on average; N3's p orbital along the axis of Vzz holds 1.29 electrons, and the two across it 1.41 each on average. These counts move charge from anions to cations, so they compare only between sites with like neighbours, and to about 0.03 electron. In our tests an imbalance of under 0.2 electron followed the gradient poorly.", "The remaining notes are on the crystal's structure and ground state.", "Calculated moments can open a gap as narrow as this crystal's in one that is really a metal, as r²SCAN's do in TaSe₂, though a real gap may also be wider.", "The ground state leaves out spin–orbit coupling, which is strong on Ru, and can change or remove the moments, and with them the order and any gap."]}, "run_times": {"this_property": ["r²SCAN single point with electric field gradients (32 atoms, 105 k-points, spin-polarised): 24 s on 16 vCPUs (AMD EPYC).", "r²SCAN single point (32 atoms, 105 k-points, spin-polarised): 60 s on 16 vCPUs (Intel Xeon).", "Together these used 22 vCPU-minutes."]}}